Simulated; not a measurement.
{"material": "amorphous SiO₂/largely crystalline HfO₂ with an oxide layer of 75% Be and 25% Ti", "family": "dipole layers between amorphous silica and largely crystalline hafnia", "design": {"dopant": "Ti", "codopant": "Be", "share": 75}, "added_cations_1e14_per_cm2": {"Be": 5.44, "Ti": 1.81}, "method": "Learned potentials made this structure. NEP89 quenched the two films, and PET-MAD relaxed them, and then, with every mass set to 25 u, melted the middle of the stack at 5000 K, held it at 3200 K for 4.5 ps, cooled it to 1400 K in 9 ps and then to 100 K, and relaxed it. r²SCAN at 500 eV (PAW, Γ point, dipole correction) then relaxed it for up to 12 steps, towards 0.12 eV/Å. Atoms tagged 0 stayed where the potentials put them, and those tagged 2 moved as one body. The undoped stacks' and crystalline oxides' values were calculated beforehand in the DFT code, with the same PAW files. A threshold shift is the vacuum step of a blank, which is the same stack with a layer of HfO₂, less this stack's.", "check_against_measurements": "This method missed its check: for six elements, differences between mean shifts were 0.32 V off, where 0.25 was allowed and predicting no change gives 0.44. That supports a large change's direction, and not its size. The other quantities are unchecked. No measured shift was compared for Be. Measured with Ti alone, in other stacks: about +0.25 V for 1 nm of its oxide (Maeng et al., Applied Physics Letters 96, 082905, 2010).", "limits": "There is no silicon channel, gate metal or fixed charge, and the layer was put at the interface by hand. The potentials have no explicit long-range electrostatics. PET-MAD's energies favour large dipoles more than r²SCAN's do, so it probably exaggerates differences between layers. The slab's free faces can set its gap. The melt's height is fixed by an assumed volume for each oxide, which the added thickness mostly repeats.", "note": "This is one small glass. Its step scatters from glass to glass by 0.6 to 1.2 V, depending on the layer, so only the mean of many is a prediction. A state's shares are as the DFT code divides it among the atoms, and another division would give other shares.", "zero_of_the_shifts": "The blank only adds HfO₂ to HfO₂, which should shift nothing, yet its vacuum step lies 0.26 ± 0.05 V from that of the stack with no layer, for an unknown cause. So the zero of these shifts is unsure by about that much, and those from the blank were mostly more negative than the measured ones.", "threshold_shift_of_all_cells_V": {"mean": 0.125, "standard_error": 0.074, "cells": 128, "mean_from_the_stack_with_no_layer": 0.389}, "r2SCAN": {"vacuum_step_hafnia_less_silica_eV": -0.776, "slab_gap_eV": 3.295, "highest_filled_state_shares": {"Si": 0.0, "O": 0.95, "Hf": 0.04, "Ti": 0.0, "Be": 0.0}, "lowest_empty_state_shares": {"Si": 0.01, "O": 0.21, "Hf": 0.04, "Ti": 0.74, "Be": 0.0}, "threshold_shift_V": -1.136, "largest_force_left_eV_per_angstrom": 0.027, "dopants": {"Be": {"effective_coordination_number": 3.04, "oxygen_bond_angstrom": 1.568, "share_of_its_oxygens_on_Si": 0.38, "share_of_its_oxygens_on_Hf": 0.69}, "Ti": {"effective_coordination_number": 4.78, "oxygen_bond_angstrom": 1.907, "share_of_its_oxygens_on_Si": 0.45, "share_of_its_oxygens_on_Hf": 0.64}}, "Si_O_Si_bridges": 40, "oxygens_on_one_Si": 16, "O_O_bonds": 0}, "structure_from_the_learned_potentials": {"cell_angstrom": [10.5, 10.5, 28.0], "elements": "Si Si O O O O Si Si O Si Si Si O O Si O O O O O Si Si Si O Si Si O O Si Si O Si O O O O O Si Si O O O O O O O O O O O Si O Si O O O Si O O O Si O O O O O O O O Si Si O O O O O O O O Hf Hf O Hf Hf O O Hf O O Hf Hf O O O Hf O O O O O O O Hf O O Hf Hf Hf Hf O O Hf Hf O O O Hf Hf O O O O O O Hf O O Hf Hf O O O O Hf O O Hf O O O Hf O Hf O O O Ti Ti Be O Be O O Be O Be O O Be O Be O", "tags": "010100010111011111010101011000001110111100011011101101011010000110011010122222112222222112211212121211111112222112212221112122121212211111221111111111111111111111", "positions_angstrom": [[0.085, 1.847, 6.358], [1.002, 8.062, 9.323], [5.733, 1.923, 9.02], [1.673, 4.03, 11.516], [9.48, 2.924, 5.726], [9.494, 8.159, 6.297], [8.336, 3.964, 6.353], [1.666, 8.643, 12.246], [6.788, 7.422, 6.068], [3.095, 3.286, 11.366], [6.797, 1.498, 10.166], [3.39, 0.458, 12.594], [6.843, 3.628, 5.779], [3.065, 7.697, 12.233], [4.521, 8.327, 11.49], [4.214, 3.981, 12.32], [5.661, 7.622, 12.324], [9.56, 9.183, 15.141], [8.656, 5.58, 6.249], [7.549, 9.36, 12.915], [0.212, 9.227, 6.649], [0.065, 3.953, 11.449], [4.4, 2.756, 8.625], [9.986, 2.8, 12.412], [8.275, 7.118, 6.729], [8.798, 7.287, 9.79], [1.24, 8.829, 10.723], [4.267, 8.167, 5.286], [3.259, 9.254, 6.036], [3.869, 7.798, 8.405], [1.657, 8.867, 5.925], [5.261, 3.991, 6.04], [6.819, 8.111, 14.956], [7.984, 6.255, 10.708], [1.343, 8.608, 15.731], [4.216, 2.88, 5.414], [4.346, 9.936, 11.732], [2.241, 5.157, 15.69], [8.346, 5.69, 12.183], [3.606, 3.422, 9.836], [1.594, 2.156, 5.808], [10.28, 0.24, 6.162], [2.362, 7.375, 8.832], [4.578, 8.008, 9.879], [0.553, 7.975, 13.196], [8.092, 7.309, 8.35], [6.99, 10.448, 10.598], [2.058, 10.056, 12.893], [8.31, 1.786, 9.643], [3.715, 9.208, 7.607], [9.702, 1.452, 13.193], [8.829, 8.692, 10.593], [5.203, 6.975, 5.965], [8.07, 6.776, 13.358], [8.313, 3.641, 7.934], [2.952, 1.698, 11.644], [8.198, 9.849, 11.505], [0.012, 2.103, 7.959], [10.366, 6.926, 9.527], [4.516, 6.73, 7.405], [3.172, 1.799, 6.085], [5.078, 5.465, 5.34], [3.427, 1.845, 7.696], [9.918, 5.295, 12.084], [10.068, 3.673, 9.936], [3.462, 0.288, 5.529], [4.916, 3.97, 7.652], [3.695, 4.575, 16.21], [5.905, 2.727, 14.437], [9.313, 2.744, 8.827], [0.173, 7.994, 14.78], [0.502, 9.185, 8.267], [8.653, 7.615, 17.022], [4.401, 4.148, 20.901], [1.924, 2.393, 22.659], [4.734, 5.898, 22.713], [9.983, 2.391, 22.713], [1.925, 5.895, 22.66], [6.816, 5.074, 14.981], [7.697, 3.248, 15.583], [3.291, 9.395, 21.186], [7.173, 9.396, 22.657], [5.878, 7.644, 22.287], [0.627, 4.14, 22.288], [4.401, 0.646, 20.902], [1.873, 7.646, 20.7], [0.626, 7.642, 22.287], [3.815, 7.418, 17.207], [4.872, 1.1, 18.034], [0.629, 0.641, 22.289], [8.542, 9.394, 21.186], [8.179, 2.586, 18.972], [2.978, 9.352, 19.052], [9.653, 0.642, 20.901], [4.664, 5.486, 17.637], [7.124, 7.641, 20.7], [3.934, 1.036, 13.968], [1.924, 9.393, 22.659], [0.776, 0.454, 17.457], [7.175, 5.897, 22.66], [8.338, 1.559, 14.161], [2.784, 1.909, 16.448], [7.402, 7.674, 18.577], [5.998, 4.311, 18.334], [0.334, 7.832, 18.239], [2.298, 7.531, 18.504], [10.04, 5.935, 17.48], [3.29, 5.897, 21.186], [5.876, 0.644, 22.288], [4.733, 9.394, 22.713], [7.171, 2.393, 22.658], [2.829, 0.714, 18.199], [0.832, 2.108, 15.943], [9.984, 5.892, 22.711], [1.873, 4.144, 20.703], [9.396, 0.318, 12.062], [8.54, 2.391, 21.187], [8.541, 5.892, 21.186], [4.731, 2.398, 22.714], [1.568, 5.957, 17.006], [6.619, 2.153, 16.749], [3.86, 8.328, 14.672], [9.651, 4.14, 20.902], [6.122, 9.254, 18.057], [3.291, 2.396, 21.186], [7.123, 0.644, 20.702], [8.236, 0.068, 16.822], [5.876, 4.146, 22.289], [4.686, 1.495, 15.78], [7.121, 4.146, 20.703], [3.279, 5.84, 19.115], [1.874, 0.646, 20.701], [9.652, 7.643, 20.899], [7.764, 10.131, 14.857], [6.286, 2.202, 11.53], [0.197, 3.952, 18.369], [6.843, 0.685, 18.28], [9.435, 2.524, 16.568], [4.402, 7.646, 20.899], [9.983, 9.392, 22.712], [9.898, 9.446, 17.339], [8.586, 6.007, 19.068], [5.185, 8.574, 16.263], [5.917, 10.404, 15.484], [7.399, 4.416, 12.464], [2.599, 2.523, 19.08], [5.899, 3.445, 12.772], [7.848, 6.442, 15.393], [7.1, 3.81, 19.17], [1.211, 3.948, 15.381], [2.774, 9.114, 15.489], [8.564, 9.402, 19.02], [6.224, 6.79, 17.107], [9.437, 3.051, 18.048], [0.388, 1.216, 14.258], [3.304, 7.175, 13.84], [10.007, 6.598, 15.284], [2.485, 6.077, 14.409], [6.865, 7.904, 13.248], [3.57, 10.04, 16.45], [1.5, 3.617, 19.225], [8.599, 4.911, 16.532]]}, "structure_after_r2SCAN": {"cell_angstrom": [10.5, 10.5, 28.0], "elements": "Si Si O O O O Si Si O Si Si Si O O Si O O O O O Si Si Si O Si Si O O Si Si O Si O O O O O Si Si O O O O O O O O O O O Si O Si O O O Si O O O Si O O O O O O O O Si Si O O O O O O O O Hf Hf O Hf Hf O O Hf O O Hf Hf O O O Hf O O O O O O O Hf O O Hf Hf Hf Hf O O Hf Hf O O O Hf Hf O O O O O O Hf O O Hf Hf O O O O Hf O O Hf O O O Hf O Hf O O O Ti Ti Be O Be O O Be O Be O O Be O Be O", "tags": "010100010111011111010101011000001110111100011011101101011010000110011010122222112222222112211212121211111112222112212221112122121212211111221111111111111111111111", "positions_angstrom": [[0.085, 1.847, 6.358], [0.989, 8.036, 9.295], [5.733, 1.923, 9.02], [1.694, 3.876, 11.552], [9.48, 2.924, 5.726], [9.494, 8.159, 6.297], [8.336, 3.964, 6.353], [1.689, 8.506, 12.183], [6.788, 7.422, 6.068], [3.119, 3.152, 11.379], [6.801, 1.427, 10.134], [3.418, 0.312, 12.553], [6.843, 3.628, 5.779], [3.073, 7.546, 12.117], [4.542, 8.195, 11.452], [4.231, 3.823, 12.355], [5.655, 7.433, 12.273], [9.569, 8.936, 15.017], [8.656, 5.58, 6.249], [7.505, 9.223, 12.824], [0.212, 9.227, 6.649], [0.092, 3.825, 11.462], [4.4, 2.756, 8.625], [9.994, 2.645, 12.376], [8.275, 7.118, 6.729], [8.825, 7.165, 9.76], [1.215, 8.793, 10.695], [4.267, 8.167, 5.286], [3.259, 9.254, 6.036], [3.869, 7.798, 8.405], [1.657, 8.867, 5.925], [5.261, 3.991, 6.04], [6.842, 7.923, 14.859], [8.046, 6.062, 10.619], [1.357, 8.347, 15.621], [4.216, 2.88, 5.414], [4.394, 9.798, 11.714], [2.314, 4.865, 15.514], [8.368, 5.513, 12.109], [3.615, 3.384, 9.856], [1.594, 2.156, 5.808], [10.28, 0.24, 6.162], [2.362, 7.375, 8.832], [4.627, 7.95, 9.84], [0.585, 7.779, 13.09], [8.092, 7.309, 8.35], [7.028, 10.351, 10.467], [2.106, 9.888, 12.874], [8.306, 1.784, 9.639], [3.715, 9.208, 7.607], [9.713, 1.276, 13.118], [8.829, 8.534, 10.599], [5.203, 6.975, 5.965], [8.058, 6.607, 13.265], [8.313, 3.641, 7.934], [2.984, 1.551, 11.597], [8.176, 9.727, 11.432], [0.012, 2.103, 7.959], [10.393, 6.854, 9.459], [4.516, 6.73, 7.405], [3.172, 1.799, 6.085], [5.078, 5.465, 5.34], [3.427, 1.845, 7.696], [9.95, 5.159, 12.11], [10.089, 3.64, 9.939], [3.462, 0.288, 5.529], [4.916, 3.97, 7.652], [3.768, 4.262, 16.039], [5.947, 2.501, 14.389], [9.313, 2.744, 8.827], [0.184, 7.755, 14.661], [0.502, 9.185, 8.267], [8.698, 7.333, 16.89], [4.462, 3.822, 20.752], [1.985, 2.066, 22.509], [4.794, 5.572, 22.563], [10.044, 2.064, 22.564], [1.986, 5.569, 22.51], [6.811, 4.831, 14.85], [7.728, 2.999, 15.498], [3.351, 9.068, 21.036], [7.234, 9.07, 22.508], [5.939, 7.318, 22.138], [0.688, 3.814, 22.139], [4.462, 0.32, 20.752], [1.934, 7.319, 20.551], [0.687, 7.315, 22.138], [3.871, 7.116, 17.071], [4.908, 0.809, 17.931], [0.69, 0.315, 22.139], [8.602, 9.067, 21.036], [8.263, 2.304, 18.834], [3.035, 9.019, 18.917], [9.714, 0.316, 20.751], [4.722, 5.203, 17.463], [7.184, 7.315, 20.551], [3.967, 0.879, 13.92], [1.985, 9.067, 22.509], [0.8, 0.174, 17.354], [7.236, 5.57, 22.511], [8.35, 1.351, 14.08], [2.812, 1.644, 16.377], [7.45, 7.36, 18.434], [6.107, 4.095, 18.179], [0.388, 7.513, 18.091], [2.351, 7.21, 18.364], [10.101, 5.648, 17.307], [3.351, 5.571, 21.037], [5.937, 0.318, 22.139], [4.793, 9.068, 22.563], [7.232, 2.067, 22.508], [2.847, 0.389, 18.09], [0.881, 1.856, 15.842], [10.045, 5.565, 22.561], [1.934, 3.818, 20.553], [9.392, 0.174, 11.969], [8.601, 2.065, 21.037], [8.602, 5.566, 21.036], [4.791, 2.071, 22.564], [1.636, 5.648, 16.833], [6.683, 1.892, 16.677], [3.88, 8.089, 14.556], [9.712, 3.814, 20.752], [6.177, 8.955, 17.944], [3.352, 2.07, 21.036], [7.184, 0.317, 20.552], [8.288, -0.207, 16.739], [5.936, 3.819, 22.14], [4.725, 1.302, 15.724], [7.182, 3.819, 20.553], [3.347, 5.514, 18.953], [1.934, 0.32, 20.552], [9.713, 7.317, 20.749], [7.775, 9.921, 14.787], [6.266, 2.022, 11.541], [0.293, 3.63, 18.202], [6.867, 0.391, 18.175], [9.478, 2.267, 16.436], [4.463, 7.32, 20.75], [10.044, 9.065, 22.563], [9.948, 9.154, 17.222], [8.639, 5.672, 18.906], [5.202, 8.338, 16.151], [5.935, 10.193, 15.434], [7.451, 4.219, 12.359], [2.671, 2.211, 18.951], [5.926, 3.297, 12.765], [7.838, 6.204, 15.286], [7.212, 3.565, 19.015], [1.282, 3.66, 15.188], [2.79, 8.853, 15.379], [8.632, 9.052, 18.894], [6.281, 6.524, 16.922], [9.522, 2.732, 17.927], [0.402, 0.98, 14.16], [3.344, 6.946, 13.704], [10.044, 6.346, 15.146], [2.57, 5.808, 14.253], [6.876, 7.745, 13.168], [3.567, 9.759, 16.359], [1.589, 3.311, 19.074], [8.637, 4.666, 16.362]]}, "run_times": ["melt and quench of 2 cells with the learned potential PET-MAD, 64 runs (162 atoms): 3,351 to 7,059 s each on 4 vCPUs (AMD EPYC).", "r²SCAN relaxation, 128 runs (162 atoms): 124 to 1,234 s each on 16 vCPUs (AMD EPYC, Intel Xeon).", "HSE06 single point, 4 runs (162 atoms): 381 to 1,154 s each on 16 vCPUs (AMD EPYC, Intel Xeon)."]}